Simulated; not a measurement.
{"formula": "Hf2FeCoIr2Al2", "space_group": "P-4m2", "property": "magnetic moments under pressure", "method": {"name": "r²SCAN, from cells of slightly less and more volume with the shape and atoms relaxed, at 0 K", "program": "dft", "known_error": "In our tests of r²SCAN on three strongly magnetic metals, the net moment's fall with pressure was within 12% of the measured one in two of them, but three times too small in YFe₂, and in 29 crystals whose d ln m/d ln V was 1 or more, another meta-GGA found no magnetic order in half, and typically differed by a factor of two in the rest."}, "notes": ["The values leave out spin–orbit coupling.", "The remaining notes are on the crystal's structure and ground state.", "r²SCAN puts the magnetic metals Cr, Fe and Co too low in energy beside many of their compounds, so one that has been made can seem unstable, most of all where that element is among its competing phases.", "r²SCAN can give a metal moments that are too large, or that the real one lacks, and can choose the wrong order."], "values": {"log_moment_slope_with_log_volume": 1.15, "hydrostatic_bulk_modulus_GPa": 207}, "structure": {"cell": {"a": 4.361, "c": 6.171}, "sites": [["Hf", "2g", 0, 0.5, 0.2498], ["Fe", "1a", 0, 0, 0], ["Co", "1c", 0.5, 0.5, 0.5], ["Ir", "1b", 0.5, 0.5, 0], ["Ir", "1d", 0, 0, 0.5], ["Al", "2g", 0, 0.5, 0.7498]], "relaxed_in": "r²SCAN", "starting_structure": "a calculated one from the Open Quantum Materials Database"}, "ground_state": {"method": "r²SCAN", "program": "dft", "energy_above_hull_meV_per_atom": 30, "magnetic_order": "antiferromagnetic"}, "notes_on_the_results": {"notes": ["With 2% less and more volume (steps of 0.02 in ln V), and the shape and atoms relaxed, in the same magnetic order, the pressure changes by +4.31 and −3.95 GPa, which is a bulk modulus of 207 GPa. Each 1% of volume changes a by 0.33% and c by 0.33%.", "The integral of the spin density's size, which is 0.24 μB per atom, changes by −2.30% when squeezed and by +2.30% when stretched, so d ln m/d ln V is 1.15."]}, "run_times": {"this_property": ["r²SCAN relaxation in a fixed cell, 5 runs (16 atoms, 360 k-points, spin-polarised): from 35 s (1 step) to 75 s (3 steps) on 16 vCPUs (AMD EPYC), summing to 4.3 min."]}}